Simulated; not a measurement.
{"formula": "NiFe2O4", "space_group": "Imma", "property": "the elastic constants, and the bulk, shear and Young's moduli", "method": {"name": "small strains, starting from the crystal as relaxed in LAK", "program": "VASP 6.6.1", "run_in": "LAK", "as_run": ["VASP strained the relaxed crystal, in LAK."], "by_quantity": ["elastic constant C₁₁, elastic constant C₁₂, elastic constant C₁₃, elastic constant C₃₃, elastic constant C₄₄, elastic constant C₆₆: LAK; in the model cell's axes, which needn't be the real crystal's"], "in_general": "The cell is strained slightly along each independent direction, its atoms are relaxed, and the elastic constants are read from the stresses, in the ground state's own method and magnetic order. The moduli are Hill's means for a dense polycrystal at 0 K. They say how a perfect crystal gives at first, and nothing of when it yields or breaks. Our DFT code, VASP or ABINIT gives the forces and stresses, and our own scripts fit the constants to them. Outside our DFT code they also relax the atoms, and they correct VASP's stress for its cutoff.", "caveats": ["The real crystal is a cubic inverse spinel, with Ni and Fe mixed on the octahedral sites. This is an ordered model of it, in Imma, whose a and b axes lie at 45° to the cube's."]}, "notes": ["VASP strained the relaxed crystal, in LAK."], "values": {"bulk_modulus_in_GPa": 188, "shear_modulus_in_GPa": 75, "Young's_modulus_in_GPa": 199}, "structure": {"cell": {"a": 5.95, "b": 5.945, "c": 8.369}, "sites": [["Ni", "4a", 0, 0, 0], ["Fe", "4c", 0.25, 0.25, 0.25], ["Fe", "4e", 0, 0.25, 0.6213], ["O", "8h", 0, 0.0141, 0.2488], ["O", "8i", 0.2415, 0.25, 0.0099]], "relaxed_in": "LAK", "starting_structure": "a calculated one from the Materials Project"}, "notes_on_the_results": {"notes": ["Elastic constants in GPa (atoms relaxed under strains of about 1%, x along a and y in the plane of a and b): C₁₁ = 302, C₁₂ = 114, C₁₃ = 142, C₂₂ = 297, C₂₃ = 152, C₃₃ = 274, C₄₄ = 84.8, C₅₅ = 87.4, C₆₆ = 56.9.", "A polycrystal, by Hill's mean: bulk modulus 188 GPa, shear modulus 75.3 GPa, Young's modulus 199 GPa, Poisson's ratio 0.32."]}, "run_times": {"this_calculation": ["The learned potential PET-OMat, finite-difference Hessian to precondition DFT's relaxation, 7 runs (14 atoms): 11 to 14 s each on 4 vCPUs (Intel Xeon), summing to 85 s.", "VASP, LAK relaxation in a fixed cell for the elastic constants, 7 runs (14 atoms, 5×5×5 k-mesh, spin-polarised): from 17 min (2 steps) to 56 min (4 steps) on 16 vCPUs, summing to 3.6 h.", "Together these used 58 vCPU-hours."]}}